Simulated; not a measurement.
{"formula": "Cu2VO3(AsO4)", "space_group": "Cm", "property": "a calculation that gave no result", "of": {"calculation": "magnetocrystalline anisotropy", "settings": {"functional": "r2SCAN", "self-consistent": false}}, "method": {"name": "magnetocrystalline anisotropy, for the crystal as relaxed in r²SCAN+U (U = 3 eV on Cu and 1 eV on V)", "program": "dft"}, "notes": ["The remaining notes are on the crystal's structure and ground state.", "In our tests on ten oxides and oxychlorides of divalent Cu, the gap in r²SCAN with a U missed measured ones by 0.4 eV on average, and was from 1.0 too narrow to 0.4 too wide.", "r²SCAN+U can choose the wrong magnetic order, or give one to a crystal that really has none."], "caution": "The crystal's structure or ground state is in some doubt; see the notes after the results.", "structure": {"cell": {"a": 7.121, "b": 8.221, "c": 4.983, "beta": 110.54}, "sites": [["Cu", "4b", 0, 0.1851, 0], ["V", "2a", 0.3318, 0, 0.5382], ["As", "2a", 0.7569, 0, 0.356], ["O", "2a", 0.111, 0, 0.235], ["O", "2a", 0.5281, 0, 0.3986], ["O", "2a", 0.9323, 0, 0.6864], ["O", "4b", 0.2532, 0.3294, 0.1638], ["O", "4b", 0.3452, 0.1638, 0.7361]], "relaxed_in": "r²SCAN+U (U = 3 eV on Cu and 1 eV on V)", "starting_structure": "a calculated one from the Open Quantum Materials Database"}, "ground_state": {"method": "r²SCAN+U", "program": "dft", "energy_above_hull_meV_per_atom": 9, "magnetic_order": "antiferromagnetic"}, "notes_on_the_results": {"notes": ["The anisotropy is not settled, since second variation couldn't be solved, and self-consistent runs alone aren't made for an order of so low a symmetry. The finest k-mesh has 45 points, with a smearing of 0.05 eV.", "The remaining notes are on the crystal's structure and ground state.", "The crystal's relaxation moved far from the starting structure."]}, "run_times": {"this_calculation": ["r²SCAN single point with force-theorem magnetic anisotropy, stopped by an error (22 atoms, 45 k-points, spin-polarised): 63 s on 16 vCPUs (AMD EPYC).", "r²SCAN single point (22 atoms, 45 k-points, spin-polarised): 28 s on 16 vCPUs (AMD EPYC).", "pymatgen, Ewald sums of magnetic dipoles: 1 s on 4 vCPUs (Intel Xeon).", "Together these used 24 vCPU-minutes."]}}